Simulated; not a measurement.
{"formula": "RhPdCuSn", "space_group": "F-43m", "property": "Bader charges", "method": {"name": "r²SCAN, with Bader's analysis of the density", "program": "our DFT code", "known_error": "In our tests on over 100 crystals, our DFT code's and VASP's mean charges of an element differed by 0.01 e in the median, and by about 0.3 e at most, in perchlorates, where our DFT code's match a calculation with all the electrons."}, "notes": ["A Bader charge is not an oxidation state: in a salt it's usually smaller, and in an alloy it also counts how the atoms share the space.", "Our own script averages the atoms' charges, and gives any maximum of the density on a bond between two like atoms of a non-metal or metalloid to those atoms.", "Electrons between the atoms, as in an electride, count as an atom's unless the density has a maximum there.", "The values leave out spin–orbit coupling."], "structure": {"cell": {"a": 6.208}, "sites": [["Rh", "4a", 0, 0, 0], ["Pd", "4b", 0.5, 0.5, 0.5], ["Cu", "4c", 0.25, 0.25, 0.25], ["Sn", "4d", 0.75, 0.75, 0.75]], "relaxed_in": "r²SCAN", "starting_structure": "a calculated one from the Alexandria database"}, "values": {"mean_charges_e": {"Rh": -0.55, "Pd": -0.45, "Cu": 0.22, "Sn": 0.78}, "mean_basin_volumes_Å3": {"Rh": 16.9, "Pd": 16.3, "Cu": 11.5, "Sn": 15.1}}, "ground_state": {"method": "r²SCAN", "program": "our DFT code", "energy_above_hull_meV_per_atom": 22, "magnetic_order": "none"}, "run_times": {"this_property": ["Our DFT code, r²SCAN single point with Bader charges (4 atoms, 15×15×15 k-mesh): 16 s on 4 vCPUs (AMD EPYC)."]}}